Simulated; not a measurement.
{"formula": "Fe3Ga", "space_group": "Fm-3m", "property": "the elastic constants, and the bulk, shear and Young's moduli", "method": {"name": "small strains, starting from the crystal as relaxed in LDA", "program": "our DFT code", "run_in": "LDA", "as_run": ["Our DFT code strained the relaxed crystal, in LDA."], "in_general": "The cell is strained slightly along each independent direction, its atoms are relaxed, and the elastic constants are read from the stresses, in the ground state's own method and magnetic order. The moduli are Hill's means for a dense polycrystal at 0 K. They say how a perfect crystal gives at first, and nothing of when it yields or breaks. Our DFT code, VASP or ABINIT gives the forces and stresses, and our own scripts fit the constants to them. Outside our DFT code they also relax the atoms, and they correct VASP's stress for its cutoff.", "caveats": ["Fe–Ga crystals of this composition are usually body-centred cubic, and only partly ordered. This is their fully ordered form, in Fm-3m, with the same cubic axes."]}, "notes": ["Our DFT code strained the relaxed crystal, in LDA."], "caution": "Some of these results are doubtful; see the notes after them.", "values": {"bulk_modulus_in_GPa": 216, "shear_modulus_in_GPa": 86, "Young's_modulus_in_GPa": 227}, "structure": {"cell": {"a": 5.594}, "sites": [["Fe", "4a", 0, 0, 0], ["Fe", "8c", 0.25, 0.25, 0.25], ["Ga", "4b", 0.5, 0.5, 0.5]], "relaxed_in": "LDA", "starting_structure": "a calculated one from the Materials Project"}, "notes_on_the_results": {"notes": ["Elastic constants in GPa (atoms relaxed under strains of about 2%): C₁₁ = 258, C₁₂ = 195, C₄₄ = 164.", "A polycrystal, by Hill's mean: bulk modulus 216 GPa, shear modulus 85.8 GPa, Young's modulus 227 GPa, Poisson's ratio 0.32. The crystal is so anisotropic that the mean is only a rough guide, since Reuss's and Voigt's bounds put the shear modulus between 61.0 and 111 GPa."]}, "run_times": {"this_calculation": ["Our DFT code, LDA relaxation in a fixed cell for the elastic constants, 3 runs (4 atoms, 19×19×19 k-mesh, spin-polarised): from 4 s (1 step) to 62 s (3 steps) on 16 vCPUs, summing to 1.7 min."]}}